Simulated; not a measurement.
{"subject": "Segregation of Pt to the coincidence interface of Mo(110) with O-terminated α-quartz SiO2(0001)", "series": ["Guests at the coincidence interface of Mo(110) with O-terminated α-quartz SiO2(0001), in which the guest changes", "Pt at the interfaces of Mo (bcc), in which the other material or the faces that meet changes"], "method": "Plane-wave PAW r²SCAN, at a cutoff of 570 eV, with no spin–orbit coupling, zero-point energy or entropy. The periodic cell has 203 sites and one guest for every 1.19 nm² of the interface, 9.5 Å from its images. Its size is fixed, and its second interface, whose atoms are held, is 12.6 Å away across the Mo. The learned potential PET-MAD proposed forms at the interface from 48 starts. r²SCAN relaxed 8 of those forms, mostly the likeliest to be lowest. The perfect crystal, in a cell of 128 sites, was searched likewise. The starts had the guest both on sites and in holes, and an atom that it replaces goes to the perfect crystal. A guest beside a vacancy wasn't tried, and a large one may lie lower there. Nor was it tried on the sites of the SiO2 or inside that, where it may lie lower. Relaxations ran to 0.015 eV/Å, looser than the program's default, on 3 k-points with a Gaussian smearing of 0.25 eV. Each energy is a single point on 20 k-points, at a smearing of 0.15 eV, with a search for lower electronic states, extrapolated to no smearing. In those the program solves a few k-points and interpolates to the rest, which isn't its default, and the search's trials take a coarser mesh. The other cells' meshes are about as dense. The other methods are such single points on r²SCAN's lowest structures, scaled to their own volume of Mo: PBEsol (510 eV, lengths × 0.9932) and RPBE (510 eV, lengths × 1.008). Neighbours are an element's atoms up to 1.25 times as far as its nearest. A segregation energy is a form's energy less that of the guest's lowest form in the perfect crystal, so a negative one means that the interface binds it. Whether the guest would dissolve or precipitate isn't tested.", "known_errors": "In our tests on 6 cases at interfaces, twice the area moved the lowest segregation energy by 0.04 eV on average (8% of the mean size, and at most 0.11 eV), and the change in the work of separation by 0.07 eV on average (8% of the mean size, and at most 0.18 eV). Harder searches on other potentials found a form over 0.05 eV lower, in the bulk or at the interface, in none of 20 random cases, and on the faces in 4 of 20. None of those tests had a compound wire or SiO2. ", "lab_check": "Too few measurements could be compared to pass or fail our segregation energies at interfaces. Against the only one, a loosely measured enthalpy at Al's interface with Al₂O₃, r²SCAN bound the guest too weakly, by 57% of the measured size.", "clean_interface": {"method": "r²SCAN", "surface_cells_of_wire_and_partner": [17, 6], "angle_between_their_shortest_lattice_vectors_deg": 4.7, "wire_strain_percent": 0, "partner_principal_strains_percent": [-0.9, -4.3], "wire_thickness_A": 12.6, "partner_thickness_A": 11.2, "wire_atoms_in_a_full_layer": 17, "wire_atoms_added_at_the_interface": -1, "wires_outer_layers": [{"atoms": 16, "spacing_from_the_partners_first_layer_A": 1.59}], "pairs_across_the_interface": {"Mo-O": {"shortest_A": 2.06, "within_2.64_A": {"pairs_per_nm2": 23.5, "mean_A": 2.2}}, "Mo-Si": {"shortest_A": 2.78, "within_3.18_A": {"pairs_per_nm2": 8.4, "mean_A": 3.01}}}, "work_of_parting_one_layer_within_the_wire_J_m2": 5.9, "partner": "Every layer of it has distorted, by 0.21 to 0.85 Å.", "found_by": "learned potentials' searches over translations and the number of the wire's atoms, with the lowest forms relaxed in r²SCAN. The orientation and termination were chosen, and the interface was kept sharp."}, "in_the_perfect_crystal": [{"form": "in place of Mo", "r²SCAN": {"site_without_the_guest": {"neighbours": "14 Mo at a mean 2.91 Å", "Voronoi_volume_A3": 15.6}, "guest_to_neighbours_A": {"Mo": [2.78, 2.78, 2.78, 2.78, 2.78, 2.78, 2.78, 2.79, 3.1, 3.1, 3.1, 3.1, 3.1, 3.1]}, "guest_Voronoi_volume_A3": 16.1, "largest_move_of_the_host_A": 0.06, "guest_Bader_charge_e": -1.36}}], "at_the_interface": [{"form": "interstitial, 1.0 Å from the plane", "such_places_per_nm2": 0.84, "r²SCAN": {"nearest_site_of_the_clean_cell_A": 2.44, "guest_to_neighbours_A": {"Mo": [2.59, 2.59, 2.81, 2.83, 2.91, 2.91, 2.93, 2.94, 2.95, 2.98], "O": [3.21, 3.28, 3.28, 3.29, 3.29, 3.3, 3.45], "Si": [3.56, 3.86]}, "guest_Voronoi_volume_A3": 17.1, "largest_move_of_the_host_A": 0.15, "guest_Bader_charge_e": -1.0, "segregation_energy_eV": -1.34}}, {"form": "in place of Mo, 0.9 Å from the plane", "such_places_per_nm2": 0.84, "r²SCAN": {"site_without_the_guest": {"neighbours": "1 O at a mean 2.13 Å and 10 Mo at a mean 2.84 Å", "Voronoi_volume_A3": 14.9}, "guest_to_neighbours_A": {"O": [2.41], "Mo": [2.61, 2.62, 2.73, 2.74, 2.78, 2.83, 2.94, 3.04, 3.08, 3.08], "Si": [3.09]}, "guest_Voronoi_volume_A3": 15.7, "largest_move_of_the_host_A": 0.22, "guest_Bader_charge_e": -0.96, "segregation_energy_eV": -0.8}}, {"form": "in place of Mo, 0.9 Å from the plane", "such_places_per_nm2": 0.84, "r²SCAN": {"site_without_the_guest": {"neighbours": "1 O at a mean 2.12 Å and 10 Mo at a mean 2.86 Å", "Voronoi_volume_A3": 15.0}, "guest_to_neighbours_A": {"O": [2.35], "Mo": [2.6, 2.63, 2.72, 2.75, 2.77, 2.87, 2.95, 3.09, 3.09, 3.1], "Si": [3.1]}, "guest_Voronoi_volume_A3": 15.8, "largest_move_of_the_host_A": 0.17, "guest_Bader_charge_e": -0.92, "segregation_energy_eV": -0.74}}, {"form": "in place of Mo, 3.0 Å from the plane", "such_places_per_nm2": 0.84, "r²SCAN": {"site_without_the_guest": {"neighbours": "14 Mo at a mean 2.91 Å and 1 O at a mean 3.69 Å", "Voronoi_volume_A3": 15.8}, "guest_to_neighbours_A": {"Mo": [2.72, 2.72, 2.78, 2.79, 2.8, 2.83, 2.9, 2.9, 2.91, 2.91, 2.98, 3.22, 3.23, 3.27], "O": [3.53]}, "guest_Voronoi_volume_A3": 16.2, "largest_move_of_the_host_A": 0.14, "guest_Bader_charge_e": -1.3, "segregation_energy_eV": -0.62}}, {"form": "in place of Mo, 2.9 Å from the plane (the roomiest site)", "such_places_per_nm2": 0.84, "r²SCAN": {"site_without_the_guest": {"neighbours": "13 Mo at a mean 2.93 Å", "Voronoi_volume_A3": 17.5}, "guest_to_neighbours_A": {"Mo": [2.69, 2.73, 2.75, 2.8, 2.81, 2.89, 2.9, 2.97, 2.99, 3.1, 3.23, 3.33, 3.33]}, "guest_Voronoi_volume_A3": 18.3, "largest_move_of_the_host_A": 0.19, "guest_Bader_charge_e": -1.23, "segregation_energy_eV": -0.3}}, {"form": "in place of Mo, 3.0 Å from the plane", "such_places_per_nm2": 0.84, "r²SCAN": {"site_without_the_guest": {"neighbours": "13 Mo at a mean 2.89 Å", "Voronoi_volume_A3": 16.0}, "guest_to_neighbours_A": {"Mo": [2.66, 2.7, 2.73, 2.74, 2.79, 2.82, 2.87, 2.88, 2.95, 3.02, 3.15, 3.18, 3.27], "O": [3.62]}, "guest_Voronoi_volume_A3": 16.4, "largest_move_of_the_host_A": 0.09, "guest_Bader_charge_e": -1.41, "segregation_energy_eV": -0.26}}, {"form": "in place of Mo, 0.7 Å from the plane (the tightest site)", "such_places_per_nm2": 0.84, "r²SCAN": {"site_without_the_guest": {"neighbours": "3 O at a mean 2.34 Å, 7 Mo at a mean 2.78 Å and 1 Si at a mean 2.90 Å", "Voronoi_volume_A3": 14.2}, "guest_off_that_site_A": 0.47, "guest_to_neighbours_A": {"Mo": [2.51, 2.58, 2.7, 2.75, 2.82, 2.84, 2.85, 2.88], "O": [2.71, 2.77, 2.95], "Si": [3.21]}, "guest_Voronoi_volume_A3": 15.8, "largest_move_of_the_host_A": 0.23, "guest_Bader_charge_e": -0.92, "segregation_energy_eV": -0.16}}], "lowest_form": {"segregation_energy_eV": {"r²SCAN": -1.34, "PBEsol": -1.36, "RPBE": -1.07}, "agreement": "The methods agree on the sign. In r²SCAN, PBEsol and RPBE the interface binds the guest. They span 0.29 eV, or 21% of the largest."}, "structure": {"about": "The lowest form at the interface, relaxed in r²SCAN, in Å, from the guest outwards. The interface is normal to z.", "cell": [[-5.457, 7.718, 0.0], [-11.824, -5.145, 0.0], [0.071, -0.825, 23.797]], "atoms": "Pt 0.00 0.00 0.00; Mo 0.94 1.35 -2.00; Mo -0.93 -1.36 -2.01; Mo 1.03 -2.61 0.15; Mo -1.01 2.63 0.18; Mo 2.88 0.02 0.38; Mo -2.89 -0.03 0.36; Mo 1.62 2.42 0.37; Mo -1.60 -2.44 0.32; Mo -1.82 1.26 -1.95; Mo 1.84 -1.27 -1.96; O 0.02 -2.54 1.97; O 2.30 1.15 2.04; O -2.29 1.63 1.68; O 0.01 2.60 2.01; O 2.32 -1.62 1.68; O -2.33 -1.22 1.99; O -0.55 0.40 3.39; Si -1.12 1.80 2.86; Si 1.30 -2.21 2.89; Mo 0.01 -0.01 -4.23; Mo -3.58 -1.32 -2.00; Mo 3.60 1.30 -1.99; Mo 0.01 3.85 -2.01; Mo 0.01 -3.87 -2.01; Mo -3.68 2.56 0.26; Mo 3.70 -2.57 0.27; O 0.96 -1.39 4.24; Si -0.04 -0.24 4.77; Si -3.04 -2.42 2.82; Si 3.16 2.27 2.86; Mo -2.72 -0.01 -4.22; Mo -0.91 2.55 -4.22; Mo 2.74 -0.02 -4.21; Mo 0.93 -2.57 -4.22; Mo -4.52 1.28 -1.95; Mo 0.92 5.01 0.05; Mo -0.91 -5.01 0.04; O 3.47 3.35 1.65; O -3.42 -3.44 1.58; Mo 4.54 -1.29 -1.94; Mo -2.72 3.85 -1.99; Mo 2.75 3.86 -1.96; Mo -2.73 -3.88 -1.97; O -1.71 2.46 4.21; Mo 4.56 2.52 0.06; Mo -4.54 -2.56 0.05; Mo 1.84 2.58 -4.23; Mo -1.81 -2.60 -4.24; O -2.00 -3.16 3.80; O 2.15 -3.45 3.45; Mo -5.35 -0.19 0.16; Mo 5.37 0.16 0.21; O 2.27 2.97 4.00; O 0.78 0.78 5.72; O -1.27 -0.77 5.67; O -4.66 0.61 3.59; O 4.47 1.66 3.58; O -4.30 -1.97 3.72; O -5.20 2.46 1.80; O 5.23 -2.45 1.81; Mo -3.62 2.55 -4.20; Mo 3.64 -2.58 -4.21; O 4.93 -0.89 3.91; Mo 3.65 5.28 0.35; Mo -3.67 -5.33 0.35; O 3.34 0.36 5.58; Si -2.76 3.55 4.77; Si -5.84 1.34 2.77; Mo 0.92 1.26 -6.43; Si -4.76 -0.67 4.56; Mo -0.90 -1.30 -6.44; Si 4.67 0.49 4.69; Mo 0.91 5.14 -4.21; Mo -4.54 -2.58 -4.22; Mo -0.90 -5.16 -4.21; Mo 4.56 2.56 -4.23; Si 1.94 4.35 4.75; Si -1.97 -4.50 4.68; Si 6.00 -1.45 2.83; Mo -1.81 1.28 -6.42; Mo -6.38 -1.28 -2.00; Mo 1.84 -1.30 -6.43; Mo 6.39 1.26 -2.00; O -6.58 0.24 1.82; O 1.73 5.52 3.64; O 6.60 -0.25 1.90; Mo -5.45 -0.01 -4.22; Mo 5.46 -0.01 -4.23; Si 2.13 0.63 6.59; O 0.59 4.14 5.59; O -3.84 -0.37 5.84; O -1.43 -5.74 3.81; Si -2.47 -0.28 6.65; O -1.06 -4.18 5.97; O -4.02 2.89 5.54; Mo -3.64 -1.29 -6.44; Mo 3.64 1.29 -6.44; Mo 0.01 3.86 -6.44; Mo 0.02 -3.89 -6.43; O 3.49 -3.22 5.82; Mo 3.65 5.15 -4.22; Mo -3.63 -5.17 -4.22; O -2.27 1.23 7.18; Mo -7.29 1.29 -1.95; Mo 7.30 -1.31 -1.95; O 0.89 -2.83 7.15; Si 0.40 -4.27 6.64; O -3.45 -4.91 5.15; O 2.05 -0.59 7.63; Si -0.58 4.37 6.65; Mo -4.55 1.27 -6.44; Mo -2.72 3.85 -6.44; Mo -2.73 -3.87 -6.44; Mo 2.72 3.86 -6.46; Mo 4.57 -1.30 -6.45; O 2.36 1.98 7.45; O 3.12 4.73 5.78; O -6.26 -0.90 5.08; O 5.90 0.81 5.67; O -0.61 3.14 7.70; O -2.59 -1.23 7.94; Mo 0.00 -0.01 -8.65; Si 1.51 -1.92 8.32; Si -1.45 1.94 8.38; O -4.06 -3.22 7.06; Si -4.49 -4.58 6.33; Mo -0.86 2.55 -8.67; Mo -2.70 -0.02 -8.68; Mo 2.74 -0.03 -8.67; O -0.51 0.84 9.05; Mo 0.88 -2.57 -8.69; Mo -6.37 -1.30 -6.45; Mo 6.38 1.26 -6.45; Mo -1.79 -2.58 -8.62; O 4.68 3.10 7.26; Mo 1.80 2.58 -8.66; O 5.13 -1.98 7.47; Si 3.69 2.37 8.31; Si -3.44 -2.53 8.37; O 0.33 -1.61 9.37; Si -7.23 -0.70 6.36; Mo -3.61 2.57 -8.64; O -5.15 2.50 7.93; Mo 3.67 -2.59 -8.70; Mo -7.27 1.27 -6.45; Mo 7.30 -1.30 -6.46; O 2.73 -2.61 9.13; O -6.80 0.56 7.27; O 4.27 1.02 8.96; O -2.36 -3.48 9.08; Mo 4.57 2.53 -8.65; Mo -4.56 -2.57 -8.69; Si -0.07 -0.26 10.15; O -2.40 2.57 9.54; Mo 0.88 5.16 -8.76; Mo 5.45 0.02 -8.65; Mo -5.48 0.01 -8.70; O 1.61 4.90 9.01; O 7.37 -0.67 7.38; Si -6.05 1.29 8.49; O -5.02 0.33 9.25; Si 6.39 -1.51 8.36; O 3.48 3.35 9.55; O -4.64 -2.20 9.40; Mo -3.62 -5.17 -8.69; Mo 3.67 5.13 -8.74; Mo 1.71 -1.35 -10.76; Mo 0.97 1.21 -10.88; O 1.18 0.35 10.96; Mo -1.76 1.29 -10.82; Mo -6.38 2.57 -8.69; Mo -0.97 -1.28 -10.97; O -1.22 -0.68 11.24; Si 3.04 -3.71 10.28; Si 2.37 4.25 10.28; O -1.67 -5.90 9.58; Mo 3.54 1.25 -10.75; Mo -3.61 -1.22 -10.73; Si 4.94 0.35 10.26; O 6.06 -0.60 9.63; Si -2.21 -4.54 10.26; Si -5.00 -0.89 10.29; Mo 0.03 -3.96 -10.86; Mo -2.70 3.77 -10.72; Mo 2.71 3.68 -10.79; Mo -0.04 3.96 -11.03; Mo -2.67 -3.76 -10.80; Mo -4.55 1.36 -10.75; O 1.54 3.26 11.28; O 4.00 -0.58 11.23; Mo 4.61 -1.26 -11.06; O -3.87 -0.71 11.44; O -1.14 -3.96 11.42; O 1.88 -3.71 11.45; O 4.43 -3.43 11.10; O -3.54 -4.74 11.15; O 5.63 1.42 11.29; Mo 5.29 3.76 -11.00; Mo 6.54 1.30 -10.91; O 3.00 5.34 11.32; O -6.38 -0.95 11.15; Mo 7.19 -1.14 -10.80; Mo -7.28 1.12 -11.04"}, "run_times": ["relaxations with the learned potential PET-MAD, which propose the guest's sites, 2 runs (128 to 203 atoms): 104 to 496 s each on 16 vCPUs (AMD EPYC).", "r²SCAN relaxation, 4 runs (128 to 129 atoms): 215 to 1,170 s each on 8 vCPUs (AMD EPYC, Intel Xeon).", "r²SCAN single point, with a search for lower electronic states, in the DFT code, 2 runs (128 atoms): 343 to 772 s each on 16 vCPUs (AMD EPYC).", "PBEsol stresses of the perfect crystal, for its lattice, in the DFT code (1 atoms): 5 s on 16 vCPUs (AMD EPYC).", "PBEsol single point, with a search for lower electronic states, in the DFT code (128 atoms): 549 s on 16 vCPUs (Intel Xeon).", "PBEsol single point, with a search for lower electronic states, in the DFT code, 2 runs (128 to 203 atoms): 29 to 33 s each on one H200.", "RPBE stresses of the perfect crystal, for its lattice, in the DFT code (1 atoms): 4 s on 16 vCPUs (AMD EPYC).", "RPBE single point, with a search for lower electronic states, in the DFT code (128 atoms): 490 s on 16 vCPUs (Intel Xeon).", "RPBE single point, with a search for lower electronic states, in the DFT code, 2 runs (128 to 203 atoms): 18 to 26 s each on one H200.", "r²SCAN relaxation, 10 runs (203 to 204 atoms): 286 to 768 s each on 16 vCPUs (AMD EPYC, Intel Xeon, Intel Xeon 6975P-C).", "r²SCAN single point, with a search for lower electronic states, in the DFT code (203 atoms): 56 s on one H200.", "r²SCAN single point, with a search for lower electronic states, in the DFT code, 7 runs (203 to 204 atoms): 58 to 64 s each on one H100.", "PBEsol single point, with a search for lower electronic states, in the DFT code (204 atoms): 35 s on one H100.", "RPBE single point, with a search for lower electronic states, in the DFT code (204 atoms): 32 s on one H100."]}